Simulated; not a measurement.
{"formula": "ZrCrRuAl", "space_group": "F-43m", "property": "band gap", "method": {"name": "HSE06, without phonons or spin–orbit coupling", "program": "dft", "known_error": "In our tests on 44 magnetic insulators of 3d metals, HSE06 missed the measured gap, mostly an edge of absorption, by 0.7 eV on average, and was usually too wide."}, "notes": ["HSE06 can open a false gap in a magnetic chalcogenide, pnictide or intermetallic compound of V, Cr, Fe, Co or Ni that is really a metal, or make a real gap far too wide: in one of our tests three times the measured one.", "The remaining notes are on the crystal's structure and ground state.", "r²SCAN puts the magnetic metals Cr, Fe and Co too low in energy beside many of their compounds, so one that has been made can seem unstable, most of all where that element is among its competing phases.", "r²SCAN can choose the wrong magnetic order, or give one to a crystal that really has none."], "values": {"band_gap_eV": 0.67, "gap_type": "direct", "valence_top_at": "Γ", "conduction_bottom_at": "Γ", "least_direct_gap_eV": 0.67}, "structure": {"cell": {"a": 6.313}, "sites": [["Zr", "4a", 0, 0, 0], ["Cr", "4c", 0.25, 0.25, 0.25], ["Ru", "4d", 0.75, 0.75, 0.75], ["Al", "4b", 0.5, 0.5, 0.5]], "relaxed_in": "r²SCAN", "starting_structure": "a calculated one from the Open Quantum Materials Database"}, "ground_state": {"method": "r²SCAN", "program": "dft", "energy_above_hull_meV_per_atom": 13, "band_gap_eV": 0.31, "magnetic_order": "ferromagnetic"}, "notes_on_the_results": {"notes": ["Both edges belong to the majority spin."]}, "run_times": {"this_property": ["HSE06 single point with band energies (4 atoms, 5×5×5 k-mesh, bands at 3 k-points, spin-polarised): 25 s on 16 vCPUs (Intel Xeon).", "HSE06 single point (4 atoms, 5×5×5 k-mesh, spin-polarised): 7 s on 16 vCPUs (AMD EPYC).", "Together these used 8.5 vCPU-minutes."]}}